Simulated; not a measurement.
{"material": "amorphous Si₀.₈Nb₀.₂O₂.₁ on Si", "family": "amorphous insulators on silicon, germanium and other cubic channels", "design": {"channel": "Si", "host": "Si", "guest": "Nb", "share": 0.2, "nitrogen": 0}, "what": "one periodic stack of amorphous Si₀.₈Nb₀.₂O₂.₁ and Si(001), with two interfaces", "formula": "Nb8O100Si120", "method": "A stack is periodic, with two abrupt interfaces on Si(001), and has no native oxide, interlayer, hydrogen or fixed charge. The insulator has just enough extra anions to take the electrons of the faces' cut bonds. The insulator was melted and quenched between the faces by the learned potential PET-MAD, with every mass set to 25 u, under restraints that keep the channel whole, its back bonds free of anions, the anions apart and the film unpolarised. Then r²SCAN relaxed it for up to about eight steps at one k-point, with the channel's inner planes held, and lined up the two sides by the potentials at their atoms. The insulator's edges are medians over 6 cells of the glass alone, which PET-MAD quenched and r²SCAN relaxed. They are from PBE0 with 1/ε∞ of exact exchange, in one snapshot of PET-MAD's zero-point and 300 K vibrations. The channel's edges are HSE06's at r²SCAN's lattice, with the valence edge raised as spin–orbit coupling raises r²SCAN's. The code is our DFT code, but for the channel's lattice and spin–orbit shift and the glass's ε∞, which are VASP's.", "check_against_measurements": {"summary": "This method failed its check, against internal photoemission from one group on 12 channels and photoemission from seven groups on silicon. Between channels, a change in the insulator's conduction edge over the channel's valence edge was 0.68 eV off (root mean square), where 0.5 was allowed and predicting no change gives 0.70. A change of insulator was 0.69 eV off for electrons, against 0.64, and 0.87 for holes, against 0.92. Without silica, both were about twice as far off as predicting no change. Against internal photoemission, the conduction edges of insulators other than silica lay 0.5 eV too low on silicon, on average, and 0.5 eV too high on germanium. Barriers for holes were 0.7 eV too high on average, and Al₂O₃'s and HfO₂'s on silicon 0.9 to 2.3 eV too high. Nine of the alloy channels weren't compared, SiGe among them. The channel's gap, which the barrier for electrons subtracts, is unchecked, as are the density, the permittivity and the bonds.", "properties": {}}, "caveats": ["The potential feels no long-range field, and it sets where the ions near the interface end up, and so the interface's dipole. Melting eight pairs again in r²SCAN moved their mean barriers by up to 0.7 eV, and the standard errors leave that out.", "A stack has a gap if r²SCAN gives it over 0.3 eV at its one k-point. The others are averaged in, and the mean is unsound if they are the majority.", "By our own rule, a cell is partly crystallised if its cations' strongest Bragg peak is over half a perfect crystal's. Glassy ones have 0.15 to 0.4 of it, and some lie between.", "The hybrid's gaps of these glasses can miss those of real films by about 2 eV either way. Silica's is 9.9 eV against a measured 8.9 (Afanas'ev and Stesmans, 2000)."], "against_photoemission": "This very pair wasn't compared. In the check's SiO₂ on Si, the insulator's conduction edge over the channel's valence edge is 0.11 eV below the median of 3 series of measurements (whose values span 0.2 eV), and the barrier for holes is 1.13 eV above the median of 5 series of measurements (whose values span 0.5 eV). This design may miss by another amount.", "this_stack": {"electron_barrier_ev": null, "hole_barrier_ev": null, "r2scan_gap_at_one_k_point_ev": 0.037}, "mean_of_all_stacks": {"electron_barrier_ev": null, "hole_barrier_ev": null, "percent_with_a_gap": 40.0}, "partly_crystallised": false, "strongest_bragg_peak_of_the_cations": 0.193, "mean_atom_of_the_channel_faces": {"bonds_to_insulator_anions": 2.125, "bonds_to_insulator_cations": 0.0, "bonds_along_the_face": 0.0, "share_with_under_four_bonds": 0.125}, "largest_force_left_ev_angstrom": 0.136, "quench_ps": 13.8, "structure_from_learned_potential": {"lattice_angstrom": [[10.88, 0.0, 0.0], [0.0, 10.88, 0.0], [0.0, 0.0, 33.489]], "sites_fractional": [["Si", 0.0102, 0.0028, 0.4072], ["Si", 0.2405, 0.2052, 0.4059], ["Si", 0.0106, 0.4822, 0.4001], ["Si", 0.1622, 0.7129, 0.4276], ["Si", 0.52, 0.996, 0.3894], ["Si", 0.7964, 0.2883, 0.4166], ["Si", 0.484, 0.5368, 0.4081], ["Si", 0.8122, 0.7676, 0.401], ["Si", 0.1404, 0.3575, 0.3645], ["Si", 0.3789, 0.1211, 0.3599], ["Si", 0.1365, 0.8526, 0.3702], ["Si", 0.357, 0.6417, 0.3637], ["Si", 0.6276, 0.3876, 0.375], ["Si", 0.8808, 0.135, 0.3695], ["Si", 0.643, 0.8518, 0.3631], ["Si", 0.8907, 0.6145, 0.361], ["Si", 0.001, 0.2489, 0.3246], ["Si", 0.2478, 0.9895, 0.3252], ["Si", 0.0073, 0.7516, 0.3239], ["Si", 0.2515, 0.4996, 0.3249], ["Si", 0.5099, 0.2604, 0.3269], ["Si", 0.7532, 0.0079, 0.3269], ["Si", 0.497, 0.7464, 0.324], ["Si", 0.746, 0.4973, 0.3262], ["Si", 0.125, 0.125, 0.2843], ["Si", 0.375, 0.375, 0.2843], ["Si", 0.125, 0.625, 0.2843], ["Si", 0.375, 0.875, 0.2843], ["Si", 0.625, 0.125, 0.2843], ["Si", 0.875, 0.375, 0.2843], ["Si", 0.625, 0.625, 0.2843], ["Si", 0.875, 0.875, 0.2843], ["Si", 0.0, 0.0, 0.2436], ["Si", 0.25, 0.25, 0.2436], ["Si", 0.0, 0.5, 0.2436], ["Si", 0.25, 0.75, 0.2436], ["Si", 0.5, 0.0, 0.2436], ["Si", 0.75, 0.25, 0.2436], ["Si", 0.5, 0.5, 0.2436], ["Si", 0.75, 0.75, 0.2436], ["Si", 0.125, 0.375, 0.203], ["Si", 0.375, 0.125, 0.203], ["Si", 0.125, 0.875, 0.203], ["Si", 0.375, 0.625, 0.203], ["Si", 0.625, 0.375, 0.203], ["Si", 0.875, 0.125, 0.203], ["Si", 0.625, 0.875, 0.203], ["Si", 0.875, 0.625, 0.203], ["Si", 0.0, 0.25, 0.1624], ["Si", 0.25, 0.0, 0.1624], ["Si", 0.0, 0.75, 0.1624], ["Si", 0.25, 0.5, 0.1624], ["Si", 0.5, 0.25, 0.1624], ["Si", 0.75, 0.0, 0.1624], ["Si", 0.5, 0.75, 0.1624], ["Si", 0.75, 0.5, 0.1624], ["Si", 0.125, 0.125, 0.1218], ["Si", 0.375, 0.375, 0.1218], ["Si", 0.125, 0.625, 0.1218], ["Si", 0.375, 0.875, 0.1218], ["Si", 0.625, 0.125, 0.1218], ["Si", 0.875, 0.375, 0.1218], ["Si", 0.625, 0.625, 0.1218], ["Si", 0.875, 0.875, 0.1218], ["Si", 0.993, 0.0012, 0.0801], ["Si", 0.2497, 0.2485, 0.0833], ["Si", 0.9929, 0.5022, 0.0829], ["Si", 0.2471, 0.7561, 0.0808], ["Si", 0.5005, 0.9985, 0.0777], ["Si", 0.7514, 0.249, 0.0818], ["Si", 0.4963, 0.5047, 0.0818], ["Si", 0.74, 0.7625, 0.0784], ["Si", 0.1171, 0.3709, 0.0468], ["Si", 0.3654, 0.1226, 0.0403], ["Si", 0.1177, 0.874, 0.0384], ["Si", 0.3635, 0.6221, 0.0417], ["Si", 0.6173, 0.3673, 0.0425], ["Si", 0.853, 0.1132, 0.0401], ["Si", 0.6177, 0.8825, 0.0295], ["Si", 0.8671, 0.6277, 0.0421], ["Si", 0.0015, 0.2341, 0.0094], ["Si", 0.2107, 0.0326, 0.9996], ["Si", 0.0255, 0.7081, 0.0027], ["Si", 0.2364, 0.4863, 0.0035], ["Si", 0.4579, 0.2815, 0.0043], ["Si", 0.7522, 0.9975, 0.9789], ["Si", 0.4929, 0.7232, 0.9969], ["Si", 0.7023, 0.5326, 0.0108], ["O", 0.0481, 0.9652, 0.9115], ["Si", 0.6709, 0.2707, 0.5849], ["O", 0.0591, 0.7514, 0.4611], ["Si", 0.692, 0.0624, 0.6512], ["O", 0.0416, 0.6399, 0.5335], ["Si", 0.3308, 0.7214, 0.9167], ["O", 0.0794, 0.449, 0.5865], ["Si", 0.4703, 0.3674, 0.5364], ["O", 0.8293, 0.2974, 0.9057], ["O", 0.2078, 0.1914, 0.7138], ["O", 0.0778, 0.0488, 0.6713], ["Nb", 0.5516, 0.7824, 0.6303], ["Si", 0.9673, 0.0064, 0.5018], ["O", 0.5267, 0.3368, 0.4919], ["Si", 0.3858, 0.3505, 0.4709], ["Si", 0.9636, 0.3311, 0.9252], ["Nb", 0.1779, 0.0981, 0.9089], ["O", 0.1598, 0.6822, 0.7713], ["O", 0.1067, 0.1403, 0.99], ["Si", 0.5132, 0.1213, 0.7217], ["O", 0.7685, 0.9061, 0.7391], ["O", 0.4255, 0.7719, 0.8233], ["O", 0.7567, 0.2303, 0.4603], ["O", 0.204, 0.8176, 0.5193], ["Si", 0.5424, 0.9734, 0.4789], ["Si", 0.1114, 0.5887, 0.5725], ["O", 0.7849, 0.076, 0.8787], ["Si", 0.1399, 0.0856, 0.5642], ["Si", 0.1828, 0.1608, 0.6681], ["O", 0.6604, 0.9179, 0.6415], ["O", 0.1923, 0.6636, 0.9202], ["O", 0.4459, 0.9157, 0.6102], ["Si", 0.173, 0.3436, 0.6029], ["O", 0.0838, 0.6736, 0.6106], ["O", 0.6179, 0.8459, 0.476], ["O", 0.1183, 0.5682, 0.4222], ["O", 0.3984, 0.6, 0.7392], ["O", 0.7205, 0.3923, 0.6083], ["O", 0.1714, 0.0776, 0.8531], ["O", 0.0471, 0.0123, 0.5959], ["Si", 0.164, 0.8337, 0.7582], ["O", 0.0182, 0.4662, 0.9133], ["Si", 0.4239, 0.8658, 0.7192], ["O", 0.2744, 0.0243, 0.5695], ["O", 0.5928, 0.1298, 0.6813], ["O", 0.4528, 0.3847, 0.8888], ["O", 0.2931, 0.7446, 0.451], ["O", 0.1234, 0.6, 0.9991], ["Si", 0.161, 0.5149, 0.9167], ["Nb", 0.7584, 0.5103, 0.6513], ["O", 0.2179, 0.8869, 0.6328], ["O", 0.2574, 0.599, 0.5643], ["O", 0.846, 0.8159, 0.8764], ["O", 0.5921, 0.7341, 0.5746], ["Nb", 0.9221, 0.8669, 0.9286], ["O", 0.0395, 0.8662, 0.736], ["O", 0.1383, 0.2885, 0.647], ["O", 0.4231, 0.6353, 0.623], ["Si", 0.034, 0.6776, 0.6557], ["O", 0.7366, 0.9071, 0.9345], ["O", 0.9382, 0.1077, 0.7488], ["O", 0.3874, 0.0071, 0.8317], ["O", 0.6893, 0.1471, 0.6109], ["O", 0.5623, 0.6412, 0.4329], ["O", 0.338, 0.1769, 0.9036], ["O", 0.2266, 0.4514, 0.9544], ["O", 0.3958, 0.466, 0.4412], ["Si", 0.3185, 0.983, 0.6138], ["O", 0.7872, 0.7109, 0.4459], ["O", 0.9808, 0.0074, 0.4551], ["O", 0.4353, 0.2438, 0.7343], ["O", 0.5944, 0.2011, 0.893], ["O", 0.492, 0.259, 0.9578], ["Si", 0.0658, 0.7668, 0.5088], ["O", 0.6076, 0.6221, 0.9865], ["O", 0.732, 0.2615, 0.5407], ["O", 0.7293, 0.1306, 0.9552], ["Nb", 0.2327, 0.5749, 0.7337], ["O", 0.4068, 0.7529, 0.9573], ["O", 0.2861, 0.8179, 0.7299], ["O", 0.8255, 0.0587, 0.6724], ["O", 0.4253, 0.712, 0.5158], ["O", 0.2988, 0.1063, 0.6427], ["Si", 0.2904, 0.2571, 0.7472], ["O", 0.3301, 0.3684, 0.5174], ["Si", 0.6492, 0.9331, 0.766], ["Si", 0.2548, 0.0535, 0.8141], ["Si", 0.7331, 0.1826, 0.9096], ["Nb", 0.4863, 0.6429, 0.7911], ["O", 0.5308, 0.8383, 0.7544], ["Si", 0.3768, 0.4952, 0.8692], ["Si", 0.5414, 0.6554, 0.5385], ["O", 0.6409, 0.6252, 0.7956], ["O", 0.1357, 0.1048, 0.4132], ["Si", 0.3302, 0.8048, 0.4942], ["O", 0.0674, 0.2289, 0.9119], ["O", 0.4022, 0.936, 0.4904], ["O", 0.3141, 0.2428, 0.4479], ["O", 0.9977, 0.8276, 0.6574], ["O", 0.9062, 0.3935, 0.4239], ["O", 0.2305, 0.4717, 0.8756], ["O", 0.1952, 0.9358, 0.7913], ["Si", 0.733, 0.1648, 0.5036], ["O", 0.9652, 0.8684, 0.5209], ["O", 0.0854, 0.077, 0.5203], ["Si", 0.6526, 0.7042, 0.4652], ["O", 0.3172, 0.8454, 0.8891], ["O", 0.9456, 0.3185, 0.9727], ["O", 0.4821, 0.5157, 0.5564], ["O", 0.2688, 0.1794, 0.7883], ["O", 0.8973, 0.8863, 0.4008], ["O", 0.1591, 0.23, 0.5732], ["O", 0.6086, 0.0783, 0.5053], ["Si", 0.4644, 0.2538, 0.9107], ["Si", 0.4189, 0.8815, 0.8556], ["O", 0.4139, 0.6204, 0.893], ["O", 0.5232, 0.2883, 0.5728], ["O", 0.411, 0.0126, 0.7155], ["O", 0.3608, 0.39, 0.0076], ["O", 0.599, 0.0721, 0.7583], ["O", 0.6849, 0.9177, 0.8129], ["O", 0.9738, 0.7294, 0.9563], ["O", 0.8426, 0.0723, 0.5147], ["O", 0.8995, 0.9535, 0.9782], ["O", 0.5375, 0.0386, 0.4351], ["O", 0.9183, 0.5879, 0.661], ["O", 0.6628, 0.6527, 0.6483], ["O", 0.469, 0.7948, 0.6807], ["O", 0.5473, 0.8926, 0.88], ["Nb", 0.7147, 0.9216, 0.8686], ["Si", 0.3631, 0.544, 0.5927], ["O", 0.2501, 0.0056, 0.9533], ["Si", 0.0792, 0.9381, 0.6369], ["O", 0.3107, 0.4093, 0.6063], ["O", 0.2411, 0.4033, 0.7469], ["O", 0.412, 0.5137, 0.8223], ["Nb", 0.9138, 0.9876, 0.7176], ["O", 0.7171, 0.4385, 0.6944], ["O", 0.1419, 0.6248, 0.6874], ["O", 0.6466, 0.6233, 0.5063]]}, "structure_after_r2scan": {"lattice_angstrom": [[10.88, 0.0, 0.0], [0.0, 10.88, 0.0], [0.0, 0.0, 33.489]], "sites_fractional": [["Si", 0.0085, 0.0025, 0.4084], ["Si", 0.2367, 0.2086, 0.4043], ["Si", 0.003, 0.4815, 0.3995], ["Si", 0.1411, 0.7129, 0.4293], ["Si", 0.5037, 0.9896, 0.3894], ["Si", 0.7873, 0.2899, 0.4142], ["Si", 0.4753, 0.5383, 0.4079], ["Si", 0.8038, 0.7714, 0.4024], ["Si", 0.1367, 0.3607, 0.3641], ["Si", 0.3739, 0.1222, 0.3589], ["Si", 0.1251, 0.853, 0.3721], ["Si", 0.3546, 0.646, 0.363], ["Si", 0.6207, 0.3899, 0.3746], ["Si", 0.8772, 0.1342, 0.3699], ["Si", 0.6403, 0.8556, 0.3632], ["Si", 0.8841, 0.6181, 0.362], ["Si", 0.9996, 0.2475, 0.3247], ["Si", 0.2431, 0.9859, 0.3256], ["Si", 0.004, 0.7503, 0.3242], ["Si", 0.2507, 0.4999, 0.3246], ["Si", 0.5084, 0.259, 0.3264], ["Si", 0.7535, 0.0069, 0.3265], ["Si", 0.4984, 0.7463, 0.3235], ["Si", 0.7442, 0.4981, 0.3261], ["Si", 0.125, 0.125, 0.2843], ["Si", 0.375, 0.375, 0.2843], ["Si", 0.125, 0.625, 0.2843], ["Si", 0.375, 0.875, 0.2843], ["Si", 0.625, 0.125, 0.2843], ["Si", 0.875, 0.375, 0.2843], ["Si", 0.625, 0.625, 0.2843], ["Si", 0.875, 0.875, 0.2843], ["Si", 0.0, 0.0, 0.2436], ["Si", 0.25, 0.25, 0.2436], ["Si", 0.0, 0.5, 0.2436], ["Si", 0.25, 0.75, 0.2436], ["Si", 0.5, 0.0, 0.2436], ["Si", 0.75, 0.25, 0.2436], ["Si", 0.5, 0.5, 0.2436], ["Si", 0.75, 0.75, 0.2436], ["Si", 0.125, 0.375, 0.203], ["Si", 0.375, 0.125, 0.203], ["Si", 0.125, 0.875, 0.203], ["Si", 0.375, 0.625, 0.203], ["Si", 0.625, 0.375, 0.203], ["Si", 0.875, 0.125, 0.203], ["Si", 0.625, 0.875, 0.203], ["Si", 0.875, 0.625, 0.203], ["Si", 0.0, 0.25, 0.1624], ["Si", 0.25, 0.0, 0.1624], ["Si", 0.0, 0.75, 0.1624], ["Si", 0.25, 0.5, 0.1624], ["Si", 0.5, 0.25, 0.1624], ["Si", 0.75, 0.0, 0.1624], ["Si", 0.5, 0.75, 0.1624], ["Si", 0.75, 0.5, 0.1624], ["Si", 0.125, 0.125, 0.1218], ["Si", 0.375, 0.375, 0.1218], ["Si", 0.125, 0.625, 0.1218], ["Si", 0.375, 0.875, 0.1218], ["Si", 0.625, 0.125, 0.1218], ["Si", 0.875, 0.375, 0.1218], ["Si", 0.625, 0.625, 0.1218], ["Si", 0.875, 0.875, 0.1218], ["Si", 0.9941, 0.0015, 0.0798], ["Si", 0.2503, 0.2486, 0.0837], ["Si", 0.9944, 0.5015, 0.083], ["Si", 0.2477, 0.7565, 0.0806], ["Si", 0.5037, 0.997, 0.078], ["Si", 0.7524, 0.2493, 0.082], ["Si", 0.4969, 0.505, 0.0824], ["Si", 0.7407, 0.7627, 0.078], ["Si", 0.1242, 0.376, 0.0468], ["Si", 0.3695, 0.1232, 0.0417], ["Si", 0.1199, 0.8769, 0.0375], ["Si", 0.368, 0.6244, 0.0421], ["Si", 0.621, 0.3693, 0.0432], ["Si", 0.8621, 0.1224, 0.0391], ["Si", 0.625, 0.8871, 0.0283], ["Si", 0.8716, 0.6291, 0.042], ["Si", 0.0127, 0.2418, 0.0087], ["Si", 0.2176, 0.0368, 0.0001], ["Si", 0.0301, 0.7091, 0.0025], ["Si", 0.2441, 0.4896, 0.0035], ["Si", 0.4627, 0.2808, 0.006], ["Si", 0.7705, 0.0113, 0.982], ["Si", 0.4993, 0.7284, 0.9992], ["Si", 0.7031, 0.5376, 0.0124], ["O", 0.0618, 0.9726, 0.9125], ["Si", 0.6743, 0.2676, 0.5828], ["O", 0.0395, 0.7363, 0.4649], ["Si", 0.6971, 0.0589, 0.6496], ["O", 0.0268, 0.6367, 0.539], ["Si", 0.3408, 0.7301, 0.919], ["O", 0.0714, 0.4486, 0.5924], ["Si", 0.4649, 0.3667, 0.5367], ["O", 0.8429, 0.3068, 0.9047], ["O", 0.2144, 0.1876, 0.7176], ["O", 0.0752, 0.0487, 0.6759], ["Nb", 0.5468, 0.783, 0.6291], ["Si", 0.9571, 0.0, 0.5018], ["O", 0.5211, 0.3423, 0.4919], ["Si", 0.379, 0.3524, 0.4708], ["Si", 0.9772, 0.3388, 0.9242], ["Nb", 0.191, 0.104, 0.9101], ["O", 0.1705, 0.6925, 0.775], ["O", 0.1154, 0.1452, 0.9888], ["Si", 0.5213, 0.1191, 0.7207], ["O", 0.7715, 0.9018, 0.7408], ["O", 0.4465, 0.7743, 0.8269], ["O", 0.7404, 0.2313, 0.4574], ["O", 0.1884, 0.8108, 0.5214], ["Si", 0.5236, 0.9692, 0.4801], ["Si", 0.1011, 0.5883, 0.5775], ["O", 0.7958, 0.087, 0.877], ["Si", 0.1199, 0.0849, 0.5687], ["Si", 0.1814, 0.1592, 0.6724], ["O", 0.6575, 0.9183, 0.6373], ["O", 0.2021, 0.6719, 0.9206], ["O", 0.4322, 0.9124, 0.612], ["Si", 0.1658, 0.342, 0.6073], ["O", 0.0742, 0.675, 0.6151], ["O", 0.6032, 0.8439, 0.4782], ["O", 0.1099, 0.5654, 0.4228], ["O", 0.4078, 0.6066, 0.7449], ["O", 0.7272, 0.3903, 0.6048], ["O", 0.1885, 0.0795, 0.8542], ["O", 0.0312, 0.0117, 0.6015], ["Si", 0.1756, 0.8389, 0.76], ["O", 0.0296, 0.4743, 0.9116], ["Si", 0.4317, 0.8631, 0.72], ["O", 0.2538, 0.0199, 0.572], ["O", 0.6003, 0.1264, 0.6801], ["O", 0.4662, 0.395, 0.8972], ["O", 0.2731, 0.7473, 0.4515], ["O", 0.1311, 0.6044, 0.9993], ["Si", 0.1718, 0.5231, 0.9164], ["Nb", 0.7554, 0.5094, 0.6486], ["O", 0.2063, 0.8849, 0.636], ["O", 0.2465, 0.5971, 0.5682], ["O", 0.8625, 0.8249, 0.8766], ["O", 0.5701, 0.7397, 0.5722], ["Nb", 0.9359, 0.8719, 0.9294], ["O", 0.0482, 0.8775, 0.7399], ["O", 0.1362, 0.2878, 0.6518], ["O", 0.4176, 0.6329, 0.6247], ["Si", 0.0271, 0.6761, 0.6608], ["O", 0.7536, 0.9181, 0.9344], ["O", 0.9275, 0.1114, 0.7492], ["O", 0.407, 0.0105, 0.8332], ["O", 0.6961, 0.1468, 0.61], ["O", 0.5506, 0.6447, 0.4326], ["O", 0.3514, 0.1835, 0.9038], ["O", 0.2325, 0.4574, 0.9544], ["O", 0.3877, 0.4693, 0.4417], ["Si", 0.3049, 0.9799, 0.6157], ["O", 0.7751, 0.7106, 0.4467], ["O", 0.007, 0.9959, 0.4576], ["O", 0.4445, 0.2427, 0.7321], ["O", 0.6073, 0.2106, 0.8943], ["O", 0.5046, 0.2464, 0.9609], ["Si", 0.0498, 0.7597, 0.5119], ["O", 0.6095, 0.6236, 0.9868], ["O", 0.732, 0.2503, 0.5383], ["O", 0.7506, 0.1392, 0.9546], ["Nb", 0.2403, 0.5802, 0.7368], ["O", 0.412, 0.7626, 0.9603], ["O", 0.2914, 0.8187, 0.7287], ["O", 0.829, 0.0468, 0.6715], ["O", 0.4056, 0.6989, 0.5139], ["O", 0.2911, 0.1032, 0.6446], ["Si", 0.3031, 0.2597, 0.7483], ["O", 0.3244, 0.3642, 0.5179], ["Si", 0.6534, 0.9342, 0.7683], ["Si", 0.2753, 0.0578, 0.8158], ["Si", 0.7476, 0.1915, 0.9093], ["Nb", 0.5011, 0.6436, 0.794], ["O", 0.5348, 0.8411, 0.7564], ["Si", 0.3954, 0.5018, 0.8738], ["Si", 0.5248, 0.6533, 0.5373], ["O", 0.6571, 0.6307, 0.7922], ["O", 0.13, 0.1105, 0.4115], ["Si", 0.3125, 0.7996, 0.4952], ["O", 0.0814, 0.2372, 0.9108], ["O", 0.3866, 0.93, 0.4946], ["O", 0.308, 0.2457, 0.4471], ["O", 0.9891, 0.8269, 0.6628], ["O", 0.8984, 0.3927, 0.4232], ["O", 0.2474, 0.4807, 0.8763], ["O", 0.2179, 0.9429, 0.7912], ["Si", 0.719, 0.1598, 0.4997], ["O", 0.9523, 0.8652, 0.5233], ["O", 0.0541, 0.0833, 0.5266], ["Si", 0.6402, 0.7043, 0.4655], ["O", 0.3309, 0.8529, 0.8907], ["O", 0.9587, 0.3265, 0.9717], ["O", 0.4713, 0.5141, 0.5575], ["O", 0.2906, 0.184, 0.7903], ["O", 0.8861, 0.8917, 0.4066], ["O", 0.1459, 0.2283, 0.578], ["O", 0.5898, 0.0808, 0.5037], ["Si", 0.4776, 0.257, 0.9138], ["Si", 0.4368, 0.8861, 0.8582], ["O", 0.4276, 0.6294, 0.8969], ["O", 0.5254, 0.2884, 0.5722], ["O", 0.4206, 0.0097, 0.7144], ["O", 0.367, 0.3901, 0.0051], ["O", 0.6068, 0.0728, 0.7577], ["O", 0.6905, 0.9237, 0.815], ["O", 0.979, 0.7286, 0.9559], ["O", 0.8222, 0.0562, 0.5046], ["O", 0.9151, 0.9576, 0.9787], ["O", 0.5102, 0.0264, 0.4357], ["O", 0.9103, 0.5861, 0.6643], ["O", 0.6648, 0.6524, 0.6409], ["O", 0.4824, 0.7908, 0.6822], ["O", 0.5625, 0.8995, 0.8837], ["Nb", 0.7294, 0.9297, 0.8712], ["Si", 0.3557, 0.5413, 0.595], ["O", 0.2649, 0.013, 0.9542], ["Si", 0.0688, 0.9372, 0.6418], ["O", 0.305, 0.4054, 0.6082], ["O", 0.2573, 0.4039, 0.7483], ["O", 0.4423, 0.5141, 0.828], ["Nb", 0.9142, 0.9854, 0.7199], ["O", 0.6975, 0.4408, 0.69], ["O", 0.1329, 0.6282, 0.6922], ["O", 0.6321, 0.6202, 0.506]]}, "definitions": "The barrier for holes is the channel's valence edge less the insulator's, and that for electrons is the insulator's conduction edge less the channel's. By our own rule, the glass's valence edge passes over one filled level for every 20 anions, which in oxides usually puts it 0.2 to 0.7 eV under the highest, and with nitrogen can put it further. Its conduction edge passes over up to as many empty levels that are spread over fewer than ten atoms.", "notes_on_the_results": {"why_null": "Most of this design's stacks have no gap, so charge can cross their interfaces and pin the line-up. The mean barriers are left null, as are those of each stack with no gap."}, "run_times": ["r²SCAN and HSE06 on the channel's crystal in our DFT code (8 atoms): 26 s on 16 vCPUs (Intel Xeon).", "melt, quench and vibrations of the glass with PET-MAD, 6 runs (124 atoms): 2,899 to 3,081 s each on 4 vCPUs (AMD EPYC).", "r²SCAN relaxation of the glass in our DFT code, 6 runs (124 atoms): 140 to 520 s each on 16 vCPUs (AMD EPYC, Intel Xeon).", "levels of the glass in our DFT code, once with HSE06 and twice with dielectric-dependent PBE0, 6 runs (124 atoms): 265 to 949 s each on 16 vCPUs (AMD EPYC, Intel Xeon).", "melt and quench of the insulator on the channel with PET-MAD, 10 runs (228 atoms): 912 to 1,240 s each on 16 vCPUs (AMD EPYC).", "r²SCAN relaxation of the stack in our DFT code, 10 runs (228 atoms): 105 to 507 s each on 16 vCPUs (AMD EPYC, Intel Xeon)."]}